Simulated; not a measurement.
{"formula": "NaInSi2O6", "space_group": "C2/c", "property": "band gap under pressure", "method": {"name": "r²SCAN, from cells of slightly less and more volume with the shape and atoms relaxed, at 0 K", "program": "dft", "known_error": "In our tests of r²SCAN on nine mostly stiff crystals without moments, the gap's dE/d ln V was on average 1.0 eV from the measured one and its dE/dP 7 meV per GPa, though a soft crystal's error per GPa can be many times that."}, "notes": ["The remaining notes are on the crystal's structure and ground state.", "The gap in r²SCAN is typically 20 to 30% too narrow, by our tests."], "structure": {"cell": {"a": 9.934, "b": 9.136, "c": 5.382, "beta": 107.46}, "sites": [["Na", "4e", 0, 0.198, 0.25], ["In", "4e", 0, 0.605, 0.25], ["Si", "8f", 0.208, 0.0864, 0.7497], ["O", "8f", 0.1198, 0.4196, 0.1538], ["O", "8f", 0.1425, 0.2455, 0.6792], ["O", "8f", 0.1509, 0.011, 0.9783]], "relaxed_in": "r²SCAN", "starting_structure": "a calculated one from the Materials Project"}, "values": {"gap_slope_with_pressure_meV_per_GPa": 63.1, "gap_slope_with_log_volume_eV": -6.77, "least_direct_gap_slope_with_log_volume_eV": -8.0, "hydrostatic_bulk_modulus_GPa": 107}, "measured": ["The measured bulk modulus is 109 GPa, by high-pressure x-ray diffraction, on a single crystal (Periotto et al., Geophysical Research Abstracts, 2010).", "A bulk modulus that is fitted to volumes under pressure depends on how fast the fit lets it rise with pressure, and can be off by several per cent. At room temperature it also tends to lie below its value at 0 K."], "ground_state": {"method": "r²SCAN", "program": "dft", "energy_above_hull_meV_per_atom": 0, "band_gap_eV": 4.49, "magnetic_order": "none"}, "notes_on_the_results": {"notes": ["With 2% less and more volume (steps of 0.02 in ln V), and the shape and atoms relaxed, the pressure changes by +2.21 and −2.08 GPa, which is a bulk modulus of 107 GPa. Each 1% of volume changes a by 0.36%, b by 0.39% and c by 0.33%, and the angles too.", "The r²SCAN gap changes by +133 meV when squeezed and by −138 meV when stretched, so dE/d ln V is −6.77 eV and dE/dP is 63.1 meV per GPa.", "The least direct gap changes by +159 meV when squeezed and by −161 meV when stretched, so its dE/d ln V is −8.00 eV and its dE/dP is 74.5 meV per GPa."]}, "run_times": {"this_property": ["r²SCAN relaxation in a fixed cell, 9 runs (20 atoms, 168 k-points): from 14 s (2 steps) to 25 s (5 steps) on 16 vCPUs (AMD EPYC), summing to 3.1 min.", "r²SCAN single point with band energies, 3 runs (20 atoms, bands at 60 k-points): from 8 s (45 k-points) to 9 s (40 k-points) on 16 vCPUs (AMD EPYC), summing to 26 s.", "Together these used 56 vCPU-minutes."]}}